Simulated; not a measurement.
{"formula": "MgSO4·H2O", "space_group": "C2/c", "property": "orbital make-up of the electronic states", "method": {"name": "r²SCAN, with Löwdin's projections of the states", "program": "our DFT code", "known_error": "In our tests on 61 crystals, our DFT code and VASP agreed within 0.05 eV on a centre and 1 point on a share nine times in ten, but another choice of orbitals often changes a share by 10 to 60% of itself, and typically moves a centre by 0.1 eV, or by 0.3 for an early metal's d and 0.7 for a metal's p."}, "notes": ["Our DFT code projects the states on free atoms' orbitals, made orthogonal by Löwdin's method, and our own script averages over energy, so counts and shares are approximate.", "A shell's centre is the mean energy of the middle 80% of its filled states, over all its element's atoms, and its marks are the means around their 10% and 90% points. Its count includes its share of the bonds, so a formally empty shell has one too.", "What a shell has below the lowest energy that is counted, as in the 2s bands of N, O and F, is left out, so its count can be short.", "Energies are from the valence-band top, and states are counted down to −12 eV. A shell may have gaps between its marks, so its centre is a mean and needn't be a level. Weight in a distant band can pull a mark far out, and the centre too.", "The shares of the highest filled and the lowest empty state are means over any states that are degenerate with them. Those within 0.3 eV can differ, since a flatter band nearby can outweigh that state.", "The remaining notes are on the crystal's structure and ground state.", "The gap in r²SCAN is typically 20 to 30% too narrow, by our tests."], "caution": "Some of these results are doubtful; see the notes after them.", "structure": {"cell": {"a": 6.783, "b": 7.775, "c": 7.507, "beta": 116.09}, "sites": [["Mg", "4c", 0.25, 0.25, 0], ["H", "8f", 0.0875, 0.0439, 0.7057], ["S", "4e", 0, 0.4113, 0.25], ["O", "4e", 0, 0.8812, 0.25], ["O", "8f", 0.0259, 0.3037, 0.1013], ["O", "8f", 0.1972, 0.477, 0.8466]], "relaxed_in": "r²SCAN", "starting_structure": "a measured one from the Crystallography Open Database"}, "values": {"filled_shells": {"H 1s": {"electrons_per_atom": 0.4, "centre_eV": -7.34, "lower_mark_eV": -8.7, "upper_mark_eV": -4.4}, "S 3p": {"electrons_per_atom": 1.2, "centre_eV": -6.11, "lower_mark_eV": -6.8, "upper_mark_eV": -3.5}, "O 2p": {"electrons_per_atom": 5.0, "centre_eV": -3.16, "lower_mark_eV": -7.2, "upper_mark_eV": -0.4}}, "shares_within_0.3_eV_of_the_valence_band_top_percent": {"O 2p": 99, "the rest": 1}, "shares_within_0.3_eV_of_the_conduction_band_bottom_percent": {"H 1s": 19, "O 2p": 4, "the rest": 77}, "shares_of_the_highest_filled_state_percent": {"O 2p": 99, "the rest": 1}, "shares_of_the_lowest_empty_state_percent": {"H 1s": 18, "O 2p": 3, "the rest": 79}}, "ground_state": {"method": "r²SCAN", "program": "our DFT code", "energy_above_hull_meV_per_atom": 0, "magnetic_order": "none"}, "notes_on_the_results": {"notes": ["The rest of the states lies in shells that aren't named, such as most elements' outer s, or in no orbital, as between the atoms. At the conduction-band bottom it is so large that the named shells are a poor description. Most metals' empty p shells aren't projected on, so their neighbours' counts and shares take in part of that weight."]}, "run_times": {"this_property": ["Our DFT code, r²SCAN single point with density of states (18 atoms, 144 k-points, 1,296-point k-mesh for the density of states): 20 s on 16 vCPUs (AMD EPYC)."]}}